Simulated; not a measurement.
{"formula": "KCuCrSe2S", "space_group": "P2_1/m", "property": "orbital make-up of the electronic states", "method": {"name": "r²SCAN, with Löwdin's projections of the states", "program": "our DFT code", "known_error": "In our tests on 61 crystals, our DFT code and VASP agreed within 0.05 eV on a centre and 1 point on a share nine times in ten, but another choice of orbitals often changes a share by 10 to 60% of itself, and typically moves a centre by 0.1 eV, or by 0.3 for an early metal's d and 0.7 for a metal's p."}, "notes": ["Our DFT code projects the states on free atoms' orbitals, made orthogonal by Löwdin's method, and our own script averages over energy, so counts and shares are approximate.", "A shell's centre is the mean energy of the middle 80% of its filled states, over all its element's atoms, and its marks are the means around their 10% and 90% points. Its count includes its share of the bonds, so a formally empty shell has one too.", "Energies are from the Fermi level, and states are counted down to −12 eV, or −17 for K 3p, Cr 3d, Se 4p and S 3p. A shell may have gaps between its marks, so its centre is a mean and needn't be a level. Weight in a distant band can pull a mark far out, and the centre too.", "Densities of states are of both spins, and are converged to about 5%, except beside narrow peaks and in dips. Those at the Fermi level are averaged over about 0.1 eV, so beside a steep edge they take in its tail.", "The empty d shell of K isn't projected on, though those of Ca, Sr and Ba are. So the other atoms' figures take in part of that weight, and can read up to about a fifth higher than they would beside one of those three.", "The rest of the states lies in shells that aren't named, such as most elements' outer s, or in no orbital, as between the atoms. Most metals' empty p shells aren't projected on, so their neighbours' counts and shares take in part of that weight.", "These states are calculated without spin–orbit coupling, which would split Se 4p.", "The remaining notes are on the crystal's structure and ground state.", "Without a U, r²SCAN can turn an insulating sulfide or selenide with moments into a metal, as r²SCAN did GaV₄S₈ in our tests, though most such metals had no gap in HSE06 either.", "r²SCAN can give a metal moments that are too large, or that the real one lacks, and can choose the wrong order."], "caution": "The crystal's structure or ground state is in some doubt; see the notes after the results.", "values": {"filled_shells": {"K 3p": {"electrons_per_atom": 6.0, "centre_eV": -13.91, "lower_mark_eV": -14.1, "upper_mark_eV": -13.5}, "Cu 3d": {"electrons_per_atom": 9.6, "centre_eV": -2.55, "lower_mark_eV": -4.0, "upper_mark_eV": -0.9}, "Cr 3d": {"electrons_per_atom": 4.7, "centre_eV": -2.08, "lower_mark_eV": -4.9, "upper_mark_eV": -0.7}, "Se 4p": {"electrons_per_atom": 4.8, "centre_eV": -2.74, "lower_mark_eV": -4.8, "upper_mark_eV": -0.6}, "S 3p": {"electrons_per_atom": 4.7, "centre_eV": -2.78, "lower_mark_eV": -4.6, "upper_mark_eV": -0.8}}, "states_at_the_fermi_level_per_eV_per_atom": 0.28, "mean_states_per_eV_per_atom_in_ranges_from_the_fermi_level": {"−1.5 to 0 eV": 0.84, "−0.3 to 0 eV": 0.44, "0 to 0.3 eV": 0.28, "0 to 1.5 eV": 0.11}, "shares_at_the_fermi_level_percent": {"Se 4p": 53, "Cu 3d": 21, "Cr 3d": 12, "S 3p": 11, "the rest": 4}, "states_at_the_fermi_level_per_eV_per_atom_of_its_element": {"Cu 3d": 0.35, "Cr 3d": 0.19, "Se 4p": 0.44, "S 3p": 0.18}}, "structure": {"cell": {"a": 8.271, "b": 3.672, "c": 9.478, "beta": 113.53}, "sites": [["K", "2e", 0.2545, 0.25, 0.247], ["Cu", "2e", 0.4209, 0.25, 0.8974], ["Cr", "2e", 0.8302, 0.25, 0.3568], ["Se", "2e", 0.3812, 0.25, 0.6369], ["Se", "2e", 0.7396, 0.25, 0.057], ["S", "2e", 0.972, 0.25, 0.6304]], "relaxed_in": "r²SCAN", "starting_structure": "a calculated one from the Open Quantum Materials Database"}, "ground_state": {"method": "r²SCAN", "program": "our DFT code", "energy_above_hull_meV_per_atom": 18, "magnetic_order": "ferromagnetic", "kind_of_order_is_decided_in_this_method": false}, "notes_on_the_results": {"notes": ["Within 1.5 eV of the Fermi level the density of states, per eV and atom and averaged over about 0.1 eV, is highest (1.29) at −0.85 eV. Unaveraged, it is under 0.002, as in a gap or a very light band, from about +0.93 to +1.68 eV.", "The remaining notes are on the crystal's structure and ground state.", "The magnetic order is undecided, since the lowest states are too close to rank with confidence."]}, "run_times": {"this_property": ["Our DFT code, r²SCAN single point with density of states (12 atoms, 200 k-points, 1,296-point k-mesh for the density of states, spin-polarised): 4.5 min on 16 vCPUs (Intel Xeon)."]}}